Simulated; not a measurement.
{"series": "C2H5* → C2H4* + H* on NiSi₂(111)", "what_changes": "the layer that covers the face", "about": "These values are gathered from the members' own records, and the series may have further members that aren't given here. A pair of members is compared in the methods that have both. The methods disagree on it if two put it in opposite orders, each by more than any stated margin, and it's otherwise too close to tell if one is within that margin. Signs are counted likewise. A percentage is null where the mean size is within the margin. Agreement between methods doesn't show that they're right.", "quantities": [{"quantity": "the top above the reactants, in eV", "methods_and_checks": ["Plane-wave PAW DFT. rev-vdW-DF2 made the structures and vibrations, from starts that learned potentials proposed, and r²SCAN+rVV10, optB88-vdW and RPBE are single points on those structures. optB88-vdW is close kin to rev-vdW-DF2, so their agreement shows little. RPBE has no dispersion, so it binds large fragments too weakly, to the slab and to each other. A star marks what is adsorbed. Energies are electronic, with no zero-point energy unless they say so. PET-MAD ran with D3 dispersion. A covered cell keeps its whole layer, and no barrier to getting through that is counted. Against 15 barriers of small molecules on Ru, Rh, Ir and NiAl, derived from measurements (three are those of functionals that match molecular beams, one of them RPBE), the mean absolute error was 0.41 eV (46% of the mean size) in rev-vdW-DF2, 0.50 (55%) in r²SCAN+rVV10, 0.35 (39%) in optB88-vdW and 0.16 (18%) in RPBE. On average rev-vdW-DF2 put the 7 from the gas 0.56 eV (77%) too low, the 5 splittings on the surface 0.29 eV (31%) too low and the 3 recombinations 0.28 eV (22%) too high. In rev-vdW-DF2, 29 differences between them of over 0.2 eV (0.87 on average) were 58% off, and 86% had the right sign. So rev-vdW-DF2 missed our pass mark (0.2 eV and 25%, with differences under 50% off and 85% right in sign). RPBE met it. Trends between faces are barely tested. No measured case had a halogen, a precursor or a large ligand, or was on Mo or a silicide. That check is of clean faces. Among spectators only two values were checked, water's binding among O on Ru and CO's barrier to burning among O on Rh (with 0.44 of a layer, against the measured 0.5), and the mean absolute error was 0.18 eV (20% of the mean size) in rev-vdW-DF2, 0.33 (37%) in r²SCAN+rVV10, 0.18 (21%) in optB88-vdW and 0.27 (30%) in RPBE. These are too few for a pass."], "members": [{"member": "none", "rev-vdW-DF2": 1.76, "r²SCAN+rVV10": 1.9, "optB88-vdW": 1.75, "RPBE": 1.77}, {"member": "Si*, 18 in the cell, or 15.6 a nm²", "note": "Its own record lists doubts. ", "r²SCAN+rVV10": 2.7, "optB88-vdW": 2.48, "RPBE": 2.58}]}]}